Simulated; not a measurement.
{"formula": "Cs3BiCl6", "space_group": "C2/c", "property": "effective masses", "method": {"name": "r²SCAN+rVV10 without spin–orbit coupling or phonons, as the bare bands' conductivity masses, averaged over each edge's carriers at 300 K", "program": "The DFT code and BoltzTraP2 26.3.1"}, "notes": ["A carrier's mass is the harmonic mean over directions.", "The distance to the next band is the least at one k-point, among the states within 0.1 eV of the edge.", "Spin–orbit coupling on its heavy atoms can change the masses markedly.", "Values are capped at 50 mₑ. A heavier mass is only rough, and the interpolation's noise can make it far too light.", "Coordinates of k are in the reciprocal axes of the conventional cell.", "The remaining notes are on the crystal's structure and ground state.", "Without spin–orbit coupling, the gap in r²SCAN+rVV10 of a compound of Pb, Bi or Po can be far wider than the real one, as it is in PbTe and Bi₂Te₃.", "With spin–orbit coupling a gap in r²SCAN+rVV10 is usually too narrow, so it needn't be nearer the real one than the gap without."], "caution": "Some of these results are doubtful; see the notes after them.", "structure": {"cell": {"a": 27.049, "b": 8.132, "c": 12.932, "beta": 99.4}, "sites": [["Cs", "8f", 0.0504, 0.2429, 0.9309], ["Cs", "8f", 0.1551, 0.1837, 0.6456], ["Cs", "8f", 0.1596, 0.3175, 0.2966], ["Bi", "4c", 0.25, 0.25, 0], ["Bi", "4e", 0, 0.2836, 0.25], ["Cl", "8f", 0.0567, 0.0459, 0.1804], ["Cl", "8f", 0.0587, 0.2734, 0.4393], ["Cl", "8f", 0.0572, 0.4683, 0.6891], ["Cl", "8f", 0.1728, 0.0488, 0.9186], ["Cl", "8f", 0.1746, 0.4539, 0.033], ["Cl", "8f", 0.2498, 0.11, 0.1913]], "relaxed_in": "r²SCAN+rVV10", "starting_structure": "a measured one from the Crystallography Open Database"}, "values": {"electron_mass_mₑ": 1.2, "electron_masses_by_direction_mₑ": {"along b": 0.69, "along c": 1.0, "normal to the bc plane": 13}, "electron_density_of_states_mass_mₑ": 1.4, "effective_density_of_conduction_states_at_300_K_per_cm3": 4.1e+19, "conduction_bottom_at": "zone-boundary point k = (1, 0, 0)", "distance_to_the_next_conduction_band_eV": 0.08, "hole_mass_mₑ": 5.5, "hole_masses_by_direction_mₑ": {"along c": 1.9, "along b": "over 50", "normal to the bc plane": "over 50"}, "hole_density_of_states_mass_mₑ": 6.8, "effective_density_of_valence_states_at_300_K_per_cm3": 4.5e+20, "valence_top_at": "near k = (1, 0.28, 0)", "distance_to_the_next_valence_band_eV": 0.0}, "ground_state": {"method": "r²SCAN+rVV10", "program": "dft", "energy_above_hull_meV_per_atom": 0, "magnetic_order": "none"}, "notes_on_the_results": {"notes": ["The valence band comes within 0.02 eV of its top at the zone-boundary point k = (1, 0, 0) too.", "Holes, whose edge lies at a point near k = (1, 0.28, 0): 1.90 mₑ along c, 67 along b and 170 normal to the bc plane, with a harmonic mean of 5.48. Their band comes within 0.02 eV of that edge at the zone-boundary point k = (1, 0, 0), where the gap counts as direct. Their density-of-states mass, with all bands and valleys, is 6.82 mₑ. At the edge's own wavevector, the next band lies 0.18 eV lower. Among the states within 0.1 eV of the edge, that vertical distance falls to zero.", "With spin–orbit coupling the conduction bottom is at Γ, so the electrons' masses may differ from these.", "The remaining notes are on the crystal's structure and ground state.", "The ground state's band edges weren't searched for again with spin–orbit coupling, so its gap with that may be too wide."], "on_the_method": {"known_error": "We have no test on bands as narrow as its holes', whose masses depend strongly on the functional, and whose real carriers often hop as small polarons."}}, "run_times": {"this_property": ["r²SCAN+rVV10 single point with band energies, 6 runs (40 atoms, 9 k-points): from 12 s (bands at 1 k-point) to 2.5 min (bands at 320 k-points) on 16 vCPUs (AMD EPYC), summing to 8.4 min.", "BoltzTraP2, band interpolation and Boltzmann transport (40 atoms, 10 bands, 301 irreducible k-points): 3 s on 4 vCPUs (Intel Xeon).", "Together these used 2.2 vCPU-hours."]}}